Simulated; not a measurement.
{"formula": "La2AgSbS5", "space_group": "Cmc2_1", "property": "spin–orbit splittings at the band edges", "method": {"name": "r²SCAN with spin–orbit coupling", "program": "dft", "known_error": "In our tests on 11 semiconductors with no atom heavier than tellurium, r²SCAN's split-off energies were typically 5% under the measured ones (in Carrier and Wei, arXiv:cond-mat/0403409), while its gaps are usually too narrow, and its spin splittings have had only one test against measurement (Sakano et al., arXiv:1205.3005)."}, "notes": ["The bands, and so the gap, were made self-consistent with spin–orbit coupling, with no atom moved.", "Coordinates of k are in the reciprocal axes of the conventional cell.", "The remaining notes are on the crystal's structure and ground state.", "r²SCAN puts Cu's and Ag's filled d levels too high, so such a compound's gap is typically 0.6 to 1.1 eV too narrow, and can close."], "structure": {"cell": {"a": 4.101, "b": 17.599, "c": 11.69}, "sites": [["Ag", "4a", 0, 0.2243, 0], ["La", "4a", 0, 0.1148, 0.3344], ["La", "4a", 0, 0.1342, 0.7137], ["Sb", "4a", 0, 0.4143, 0.5187], ["S", "4a", 0, 0.021, 0.1103], ["S", "4a", 0, 0.289, 0.36], ["S", "4a", 0, 0.3111, 0.693], ["S", "4a", 0, 0.3646, 0.031], ["S", "4a", 0, 0.4837, 0.3191]], "relaxed_in": "r²SCAN", "starting_structure": "a calculated one from the Alexandria database"}, "values": {"r²SCAN_gap_without_the_coupling_eV": 0.6, "r²SCAN_gap_with_the_coupling_eV": 0.55, "valence_top_at": "near k = (0.36, 0.97, 0)", "conduction_bottom_at": "near k = (0.44, 0.01, 0)", "valence_spin_splitting_meV": 17, "conduction_spin_splitting_meV": 63}, "ground_state": {"method": "r²SCAN", "program": "dft", "energy_above_hull_meV_per_atom": 95, "magnetic_order": "none"}, "notes_on_the_results": {"notes": ["Without the coupling, neither edge is a threefold level that lies clear of the other bands, so no split-off energy is given.", "Spins at the valence edge: the band's two branches lie 17 meV apart, with their spins along [1 −3 0]. The edge is a valley away from the k-points at which time reversal makes them meet, so it has no linear coefficient. Of such points the band comes nearest to the edge at the zone-boundary point k = (0.5, 0.5, 0), 219 meV lower, near which its branches part by 2αk, with α of 0.08 eV Å along [1 3 0], 0.05 along [0 0 1], and next to nothing at right angles to both.", "Spins at the conduction edge: the band's two branches lie 63 meV apart. The edge lies 0.193 Å⁻¹ from the zone-boundary point k = (0.5, 0.5, 0), where time reversal makes them meet, and 188 meV lower than the band there. That is more than the splitting, so the edge has been moved by something else, and no linear coefficient describes it. Close to that point the band's branches part by 2αk, with α of 0.29 eV Å roughly along [3 1 0] and next to nothing across it, which doesn't count as the edge's."]}, "run_times": {"this_property": ["r²SCAN+SOC single point with band energies (18 atoms, 40 k-points, with a search for the band edges over many further k-points): 2.4 min on 16 vCPUs (AMD EPYC)."]}}